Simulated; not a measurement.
{"formula": "Sr2V0.733Ir0.267O4", "space_group": "I4/mmm", "property": "random alloy", "of": {"alloy": "Sr2V1-xIrxO4", "x": 0.267}, "method": {"name": "r²SCAN+U (U = 1 eV on V) on a special quasirandom cell of 105 atoms, at 0 K and without the entropy of mixing; the gap is HSE06's without spin–orbit coupling, from that cell's highest filled level to its lowest empty one", "program": "The DFT code, and icet 4.0 for the arrangement", "known_error": "In our tests on seven magnetic oxides of Ti or V, HSE06's gap was 0.9 to 2.2 eV wider than the measured one."}, "notes": ["The gap is that of one small arrangement, whose outermost levels may lie on a few atoms, so it can differ in a larger cell.", "In our tests two codes' mixing energies differed by up to 1.3 meV per atom, which here would be 0.05 eV in the interaction parameter.", "HSE06 can hold up the moments of an open d shell, and open a false gap in a compound that is really a metal, or make a real gap far too wide.", "r²SCAN+U can choose the wrong magnetic order for an end member, or give one to a crystal that really has none.", "Spin–orbit coupling is left out, though it is strong on Ir, and can change or remove the moments, and with them the order and any gap.", "The cell holds only 4 Ir atoms, so it is a rough stand-in for a random alloy.", "The distances are means over each shared site's 6 nearest atoms.", "The formation energy is relative to fcc Sr (ferromagnetic in r²SCAN, unlike the real metal; the moments lower that metal by about 8 meV per Sr atom), V's fitted energy, fcc Ir and O₂'s fitted energy."], "caution": "Some of these results are doubtful; see the notes after them.", "structure": {"cell": {"a": 3.842, "c": 12.636}, "sites": [["Sr", "4e", 0, 0, 0.3544], [{"V": 0.733, "Ir": 0.267}, "2a", 0, 0, 0], ["O", "4c", 0, 0.5, 0], ["O", "4e", 0, 0, 0.1584]], "relaxed_in": "r²SCAN+U", "starting_structure": "one between the relaxed Sr2VO4 and Sr2IrO4, both begun in the structure of Sr2VO4, which is a measured one from the Crystallography Open Database"}, "values": {"band_gap_eV": 0.81, "mixing_energy_meV_per_atom": -13.3, "interaction_parameter_eV_per_shared_site": -0.476, "formation_energy_eV_per_atom": -2.823, "net_spin_moment_μB_per_atom": 0.07, "mean_sizes_of_spin_moments_in_atomic_spheres_μB": {"V": 0.61, "Ir": 0.18}, "density_g_per_cm3": 5.84, "volume_Å3_per_atom": 13.32, "volume_above_vegards_law_percent": -1.1, "mean_nearest_neighbour_distances_Å": {"V–O": 1.93, "Ir–O": 2.01}}, "ground_state": {"method": "r²SCAN+U", "program": "dft", "energy_above_hull_meV_per_atom": 91}, "notes_on_the_results": {"notes": ["One of its two starts of the spins gave no result, and may have been far lower, so its energies are only upper limits.", "By a learned potential, Sr2IrO4 would distort in this structure and gain 24 meV per atom. Its energy and volume leave that out, while the alloy's cell was free to distort, so the mixing energy may be too low, and the departure from Vegard's law may be the distortion's.", "Among measured and predicted phases the hull is of Sr3V2O8 (R-3m), SrO (Fm-3m), Sr4IrO6 (R-3c) and Ir, and lies 104 meV per atom below the end members in this structure, from which the mixing energy is taken.", "The cell's spins were started in the ferromagnetic order that was found for Sr2IrO4, with its ions' orbitals filled as in the end members. Another cell, which was started in Sr2VO4's order, gave no result. No other start was tried, so a lower state may exist, and a real alloy's spins may be disordered. The mixing energy is taken from each end member's own lowest state, which for Sr2VO4 is antiferromagnetic.", "Of its spins, 1 of the 1 on Ir ended against the net moment, and 1 of the 1 on Ir had turned over.", "A U can give moments to a compound with one d electron that really has none, as it does the metal SrVO₃, and VO₂, whose ions really pair. An end member here has similarly small moments, so the alloy's values may share that doubt.", "The structure is the supercell's average, in Sr2VO4's symmetry, and the atoms lie up to 0.33 Å from its sites. A learned potential took the relaxation's first steps, and DFT finished it."]}, "run_times": {"this_property": ["r²SCAN+U single point, 20 runs: from 5 s (7 atoms, 100 k-points, spin-polarised) to 1.9 min (14 atoms, 256 k-points, spin-polarised) on 4 vCPUs, summing to 7.6 min.", "r²SCAN+U single point (14 atoms, 144 k-points, spin-polarised, light settings): 7 s on 16 vCPUs (AMD EPYC).", "r²SCAN+U single point (14 atoms, 50 k-points, spin-polarised): 3 s on one H100 GPU.", "r²SCAN+U single point (105 atoms, 80 k-points, spin-polarised): 39 min on 32 vCPUs (AMD EPYC).", "r²SCAN+U search for the lowest filling of the orbitals, 5 runs (spin-polarised, light settings): from 4 s to 21 min (both of those: 14 atoms, 3×3×3 k-mesh) on 4 vCPUs, summing to 27 min.", "r²SCAN+U relaxation, 2 runs (spin-polarised): 24 s (7 atoms, 243 k-points, 7 steps) and 77 s (14 atoms, 120 k-points, 16 steps) on 4 vCPUs (Intel Xeon).", "r²SCAN+U relaxation, 2 runs (14 atoms, spin-polarised): 4 s (120 k-points, 3 steps) and 4 s (200 k-points, 6 steps) on one H100 GPU.", "r²SCAN+U relaxation, 2 runs (14 atoms, spin-polarised): 17 s (200 k-points, 2 steps) and 40 s (120 k-points, 14 steps) on 16 vCPUs (AMD EPYC).", "r²SCAN+U relaxation (105 atoms, 36 k-points, spin-polarised, 7 steps): 26 min on 32 vCPUs (AMD EPYC).", "r²SCAN+U single point (14 atoms, 48 k-points, spin-polarised): 49 s on 4 vCPUs (Intel Xeon Platinum 8375C).", "r²SCAN+U single point with band energies, 3 runs (14 atoms, 200 k-points, spin-polarised): from 22 s (bands at 17 k-points) to 68 s (bands at 128 k-points) on 4 vCPUs (Intel Xeon), summing to 2.1 min.", "r²SCAN+U single point with band energies, 2 runs (105 atoms, 80 k-points, spin-polarised): 39 min (bands at 62 k-points) and 41 min (bands at 97 k-points) on 32 vCPUs (AMD EPYC).", "The learned potential PET-MAD, first guess at the structure, which DFT may not use (7 atoms): 14 s on 4 vCPUs (AMD EPYC).", "r²SCAN single point, 7 runs: from 7 s (7 atoms, 100 k-points, spin-polarised) to 22 s (7 atoms, 972 k-points, spin-polarised) on 4 vCPUs (AMD EPYC), summing to 86 s.", "r²SCAN single point, 3 runs (spin-polarised): from 8 s (14 atoms, 144 k-points, light settings) to 19 s (28 atoms, 144 k-points, light settings) on 16 vCPUs (AMD EPYC), summing to 37 s.", "r²SCAN relaxation, 3 runs (spin-polarised): from 10 s (7 atoms, 400 k-points, 5 steps) to 14 s (14 atoms, 486 k-points, 4 steps) on 16 vCPUs (AMD EPYC), summing to 37 s.", "r²SCAN single point with band energies (7 atoms, 972 k-points, bands at 210 k-points, spin-polarised): 13 s on 16 vCPUs (AMD EPYC).", "The learned potential PET-OMat, relaxations of the shaken end members, with the choice of their supercell, 2 runs: 1.9 min (105 atoms) and 2.0 min (112 atoms) on 4 vCPUs (AMD EPYC).", "icet and the learned potential PET-OMat, search for a special quasirandom structure, and its relaxation to start DFT from, 2 runs: 89 s (105 atoms) and 2.8 min (112 atoms) on 4 vCPUs (AMD EPYC).", "r²SCAN+U relaxation, with its SCF unconverged, 3 runs (spin-polarised): from 44 min (105 atoms, 36 k-points) to 3.9 h (112 atoms, 48 k-points) on 32 vCPUs (AMD EPYC), summing to 6.6 h.", "r²SCAN+U relaxation, out of memory (112 atoms, 48 k-points, spin-polarised): 35 s on 32 vCPUs (AMD EPYC).", "r²SCAN+U relaxation, unconverged, 5 runs (105 atoms, 36 k-points, spin-polarised, 6 steps): 56 to 80 min each on 16 vCPUs (AMD EPYC), summing to 5.3 h.", "r²SCAN+U relaxation, unconverged (105 atoms, 36 k-points, spin-polarised, 6 steps): 30 min on 32 vCPUs (AMD EPYC).", "r²SCAN+U relaxation, unconverged, 3 runs (105 atoms, 36 k-points, spin-polarised, 6 steps): 1.8 to 8.9 h each on 32 vCPUs (AMD EPYC), summing to 13 h.", "HSE06 single point with band energies (105 atoms, 4 k-points, bands at 3 k-points, spin-polarised): 12 min on 32 vCPUs (AMD EPYC).", "PBEsol+U single point, 6 runs (105 atoms, 4 k-points, spin-polarised): 52 to 95 s each on 16 vCPUs (AMD EPYC), summing to 6.7 min.", "PBEsol+U search for the lowest filling of the orbitals (105 atoms, 4 k-points, spin-polarised, light settings): 42 min on 16 vCPUs (AMD EPYC).", "HSE06 single point with band energies (105 atoms, 4 k-points, bands at 3 k-points, spin-polarised): 9.7 min on 32 vCPUs (AMD EPYC).", "Together these used 838 vCPU-hours and 11 s of an H100.", "Its runs, timed or not, include those on its pure end members."]}}